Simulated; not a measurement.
{"formula": "La6Cu2Al", "space_group": "Immm", "property": "orbital make-up of the electronic states", "method": {"name": "r²SCAN, with Löwdin's projections of the states", "program": "our DFT code", "known_error": "In our tests on 61 crystals, our DFT code and VASP agreed within 0.05 eV on a centre and 1 point on a share nine times in ten, but another choice of orbitals often changes a share by 10 to 60% of itself, and typically moves a centre by 0.1 eV, or by 0.3 for an early metal's d and 0.7 for a metal's p."}, "notes": ["Our DFT code projects the states on free atoms' orbitals, made orthogonal by Löwdin's method, and our own script averages over energy, so counts and shares are approximate.", "A shell's centre is the mean energy of the middle 80% of its filled states, over all its element's atoms, and its marks are the means around their 10% and 90% points. Its count includes its share of the bonds, so a formally empty shell has one too.", "Energies are from the Fermi level, and states are counted down to −12 eV, or −17 for La 5d and Al 3p. A shell may have gaps between its marks, so its centre is a mean and needn't be a level. Weight in a distant band can pull a mark far out, and the centre too.", "Densities of states are of both spins, and are converged to about 5%, except beside narrow peaks and in dips. Those at the Fermi level are averaged over about 0.1 eV, so beside a steep edge they take in its tail.", "The rest of the states lies in shells that aren't named, such as most elements' outer s, or in no orbital, as between the atoms. Most metals' empty p shells aren't projected on, so their neighbours' counts and shares take in part of that weight.", "The d shell of La is wide enough to take in part of the neighbours' states, so its weight in the filled states and at the Fermi level can be too high.", "The f shell of La is empty in the free atom, so its count is mixed in from other states, and its weight in the filled states and at the Fermi level depends much on the projection."], "structure": {"cell": {"a": 9.611, "b": 10.575, "c": 10.69}, "sites": [["La", "8l", 0, 0.3123, 0.2392], ["La", "8m", 0.193, 0, 0.1691], ["La", "8n", 0.2827, 0.3236, 0], ["Cu", "4g", 0, 0.1689, 0], ["Cu", "4i", 0, 0, 0.3815], ["Al", "2b", 0, 0.5, 0.5], ["Al", "2d", 0.5, 0, 0.5]], "relaxed_in": "r²SCAN", "starting_structure": "a calculated one from the Alexandria database"}, "values": {"filled_shells": {"La 5d": {"electrons_per_atom": 2.3, "centre_eV": -1.31, "lower_mark_eV": -3.7, "upper_mark_eV": -0.2}, "La 4f": {"electrons_per_atom": 0.1, "centre_eV": -1.07, "lower_mark_eV": -3.4, "upper_mark_eV": -0.1}, "Cu 3d": {"electrons_per_atom": 9.6, "centre_eV": -3.34, "lower_mark_eV": -3.7, "upper_mark_eV": -3.0}, "Al 3p": {"electrons_per_atom": 2.1, "centre_eV": -1.37, "lower_mark_eV": -2.3, "upper_mark_eV": -0.5}}, "states_at_the_fermi_level_per_eV_per_atom": 1.22, "mean_states_per_eV_per_atom_in_ranges_from_the_fermi_level": {"−1.5 to 0 eV": 0.93, "−0.3 to 0 eV": 1.06, "0 to 0.3 eV": 1.27, "0 to 1.5 eV": 1.52}, "shares_at_the_fermi_level_percent": {"La 5d": 73, "La 4f": 7, "Al 3p": 4, "Cu 3d": 2, "the rest": 14}, "states_at_the_fermi_level_per_eV_per_atom_of_its_element": {"La 5d": 1.33, "La 4f": 0.14, "Cu 3d": 0.12, "Al 3p": 0.43}}, "ground_state": {"method": "r²SCAN", "program": "our DFT code", "energy_above_hull_meV_per_atom": 47, "magnetic_order": "none"}, "notes_on_the_results": {"notes": ["Within 1.5 eV of the Fermi level the density of states, per eV and atom and averaged over about 0.1 eV, is highest (2.00) at the upper end of that range. Within 1.5 eV of the Fermi level it is lowest (0.78) at −0.70 eV."]}, "run_times": {"this_property": ["Our DFT code, r²SCAN single point with density of states (18 atoms, 5×5×5 k-mesh, 9×9×9 k-mesh for the density of states): 2.9 min on 16 vCPUs (Intel Xeon)."]}}